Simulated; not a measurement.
{"material": "YB₂ on AlGaN₂(000-1)", "family": "contacts to nitride semiconductors", "design": {"semiconductor": "AlGaN2", "face": "(000-1)", "contact": "YB2"}, "name": "YB₂ on AlGaN₂(000-1)", "semiconductor": "AlGaN2", "semiconductor_face": "(000-1)", "contact": "YB2", "contact_structure": "relaxed from COD 1510853", "contact_space_group": "P6/mmm", "spin": "none, so any magnetic order is left out", "terminating_element": null, "segregated_element": null, "method": "Periodic cells of alternating semiconductor and contact, each with two interfaces and its own orientation of the contact, which takes the strain. The learned potential PET-MAD chose each cell's endings and arrangement. Our DFT code then relaxed all but the semiconductor's middle in r²SCAN (PAW, 480 eV). A barrier joins r²SCAN's Fermi level to the bulk's HSE06 band edges through the electrostatic potential in that middle, with spin–orbit coupling in the valence edge. It is the named face's, and the interface energy is the mean of that face's and the opposite one's. The interface energy is against the bulk semiconductor and the strained contact, whose strain energy is the learned potential's, at the chemical potentials given, which are in the middle of any range that is left free, and against the pure element for any added atoms. That with no reservoir has each cell at the potentials that favour it least, of those that the two crystals allow with the difference between the two mixed elements held as given. A relaxation has settled once its forces are under 0.12 eV/Å and the next step promises under 0.03 eV, or once they are under 0.35 eV/Å and two steps have gained under 0.03 eV.", "check_against_measurements": {"summary": "This method failed its comparison with measurements on such contacts. Against published electron barriers of 13 contacts on GaN and AlN, it was 1.16 eV off (root mean square), though studies of n-type and p-type layers differ by more than that among themselves. Within one study, the difference between two contacts was 1.00 eV off, which is worse than the 0.42 eV of predicting none. AlGaN₂, BN, most compounds and interface energies are unchecked. That comparison came before the search was made to favour stoichiometric faces, and a rerun of most of its cases was still worse than predicting none. The calculated gaps of GaN and AlN are 3.15 and 5.61 eV, against a measured 3.43 (Liu et al., MRS Proceedings) and 6.02 (Physical Review B 82, 075208, 2010). So these values are this method's, and aren't known to be a real contact's.", "properties": {}}, "notes": ["with one cell, the barrier is that of the arrangement found, and another search could give a different one", "across this face the ordered alloy is a stack of pure planes, and each face is tried with only three of its four endings, so which parent compound's layer the contact meets, and a surplus of up to a plane, needn't be a preference", "on this polar face the barrier is rough, as the potential's slope in the semiconductor's middle is followed in a straight line to the face", "every interface is clean and at 0 K; the search lets the outer 3 to 4 Å of each crystal mix, which for a reactive metal can take up most or all of the contact, as that may be only 11 Å thick", "the search is short and can miss the lowest arrangement, and the barriers have no image lowering or band bending", "the k-mesh is shifted to leave out the zone's centre, so states at a band's very edge aren't sampled; a negative barrier means that the Fermi level lies in the band, and its size is rough", "VASP supplied the band edges' small steps from the k-mesh to the true extrema, and the spin–orbit shift", "the two mixed elements' chemical potentials differ as the energies of formation of AlN and GaN do, or as nearly as the contact allows", "in choosing the cells, any more or less N than a stoichiometric face has was priced at whichever end of the semiconductor's range of chemical potentials favours it least", "AlGaN₂ is an ordered crystal, which stands for the alloy with equal parts", "the search could add or remove outer atoms, so the element that meets the contact needn't be the one that usually ends this face"], "electron_barrier_eV": 0.43, "hole_barrier_eV": 3.75, "hse06_band_gap_eV": 4.18, "interface_energy_J_per_m2": 0.21, "interface_energy_with_no_reservoir_J_per_m2": 1.36, "values_are": "means over the cells", "cells_without_a_result": 0, "barrier_standard_error_eV": 0.27, "barrier_standard_error_is": "from the 0.27 eV by which such a contact's cells usually scatter", "chemical_potentials_against_the_elements_eV": {"Al": -2.6, "Ga": -0.65, "N": -0.65, "Y": -0.96, "B": -0.48}, "cells": [{"contact_face": "(0001)", "contact_strains_percent": [-4.7, -4.7], "area_angstrom2": 25.7, "formula": "Al12B19Ga12N26Y12", "electron_barrier_eV": 0.43, "hole_barrier_eV": 3.75, "interface_energy_J_per_m2": 0.21, "rough_electron_barrier_at_the_opposite_face_eV": 0.7, "k_mesh": [6, 6, 1], "largest_force_eV_per_angstrom": 0.064, "relaxation_settled": true, "thickest_mixed_layer_angstrom": 0.5, "contact_atoms": 31, "contact_atoms_over_3.6_angstrom_from_the_semiconductors": 22, "structure_from_the_learned_potential": {"lattice_angstrom": [[4.718, 2.724, 0.0], [-4.718, 2.724, 0.0], [-0.267, -0.149, 35.326]], "species": ["B", "B", "B", "B", "B", "B", "Y", "Y", "Y", "N", "N", "B", "Ga", "Ga", "N", "N", "N", "Ga", "Al", "Al", "Al", "N", "N", "N", "Ga", "Ga", "Ga", "N", "N", "N", "Al", "Al", "Al", "N", "N", "N", "Ga", "Ga", "Ga", "N", "N", "N", "Al", "Al", "Al", "N", "N", "N", "Ga", "Ga", "Ga", "N", "N", "N", "Al", "Al", "Al", "N", "N", "N", "Y", "Y", "Y", "B", "B", "B", "B", "B", "B", "Y", "Y", "Y", "B", "B", "B", "B", "B", "B", "Y", "Y", "Y"], "cartesian_positions_angstrom": [[0.286, 3.785, -13.07], [-1.294, 1.072, -13.07], [1.831, 2.891, -13.062], [-1.294, 2.855, -13.061], [1.825, 1.049, -13.055], [-4.437, 2.881, -13.036], [3.385, 1.95, -11.258], [0.281, 2.031, -11.051], [-2.816, 1.944, -11.05], [-1.148, 0.86, -9.636], [0.171, 4.018, -9.634], [4.647, 2.679, -9.096], [-1.681, 1.003, -7.792], [0.028, 3.487, -7.79], [0.005, 0.002, -7.429], [-1.624, 2.782, -7.217], [1.6, 2.649, -7.217], [1.736, 1.0, -8.237], [-1.592, 2.743, -5.331], [0.019, 0.01, -5.434], [1.582, 2.695, -5.331], [-3.163, 3.62, -4.799], [-1.557, 0.904, -4.85], [0.006, 3.645, -4.85], [-3.145, 3.632, -2.846], [-1.573, 0.908, -2.846], [0.0, 3.632, -2.846], [-1.573, 2.724, -2.178], [0.0, 0.0, -2.178], [1.573, 2.724, -2.178], [-1.573, 2.724, -0.286], [0.0, 0.0, -0.286], [1.573, 2.724, -0.286], [-3.145, 3.632, 0.286], [-1.573, 0.908, 0.286], [0.0, 3.632, 0.286], [-3.145, 3.632, 2.252], [-1.573, 0.908, 2.252], [0.0, 3.632, 2.252], [-1.573, 2.724, 2.919], [0.0, 0.0, 2.919], [1.573, 2.724, 2.919], [-1.572, 2.725, 4.795], [0.001, 0.001, 4.795], [1.574, 2.725, 4.795], [-3.145, 3.632, 5.4], [-1.573, 0.908, 5.4], [0.0, 3.632, 5.4], [1.572, 0.91, 7.334], [-0.001, 3.634, 7.334], [3.145, 3.634, 7.334], [-0.001, 0.002, 8.04], [1.572, 2.726, 8.04], [-1.574, 2.726, 8.04], [0.001, 0.004, 9.887], [1.574, 2.728, 9.887], [-1.572, 2.728, 9.887], [1.572, 0.912, 10.615], [-0.0, 3.636, 10.615], [-1.573, 0.912, 10.615], [-1.574, 4.54, 12.467], [-0.001, 1.816, 12.467], [1.572, 4.54, 12.467], [-3.145, 3.633, 14.344], [0.0, 3.633, 14.344], [-1.572, 0.909, 14.344], [1.574, 2.724, 14.346], [-1.571, 2.724, 14.346], [0.002, 5.448, 14.346], [-3.144, 1.819, 16.334], [3.146, 1.818, 16.336], [0.001, 1.818, 16.334], [0.003, 3.636, 18.31], [-3.142, 3.635, 18.31], [-1.57, 0.911, 18.31], [1.576, 2.726, 18.31], [-1.569, 2.726, 18.31], [-4.715, 2.726, 18.309], [-3.142, 1.821, 20.287], [3.147, 1.819, 20.292], [0.004, 1.82, 20.288]]}, "structure_relaxed_in_r2scan": {"lattice_angstrom": [[4.718, 2.724, 0.0], [-4.718, 2.724, 0.0], [-0.319, -0.188, 35.379]], "species": ["B", "B", "B", "B", "B", "B", "Y", "Y", "Y", "N", "N", "B", "Ga", "Ga", "N", "N", "N", "Ga", "Al", "Al", "Al", "N", "N", "N", "Ga", "Ga", "Ga", "N", "N", "N", "Al", "Al", "Al", "N", "N", "N", "Ga", "Ga", "Ga", "N", "N", "N", "Al", "Al", "Al", "N", "N", "N", "Ga", "Ga", "Ga", "N", "N", "N", "Al", "Al", "Al", "N", "N", "N", "Y", "Y", "Y", "B", "B", "B", "B", "B", "B", "Y", "Y", "Y", "B", "B", "B", "B", "B", "B", "Y", "Y", "Y"], "cartesian_positions_angstrom": [[0.33, 3.821, -13.118], [-1.244, 1.096, -13.117], [1.882, 2.927, -13.108], [-1.246, 2.892, -13.109], [1.872, 1.078, -13.092], [-4.395, 2.912, -13.101], [3.441, 1.986, -11.326], [0.322, 2.052, -11.161], [-2.777, 1.972, -11.157], [-1.089, 0.885, -9.639], [0.225, 4.063, -9.639], [4.65, 2.684, -9.102], [-1.702, 0.998, -7.839], [0.014, 3.474, -7.84], [-0.02, -0.012, -7.397], [-1.618, 2.765, -7.208], [1.586, 2.664, -7.208], [1.733, 1.0, -8.233], [-1.592, 2.739, -5.344], [0.012, 0.006, -5.456], [1.576, 2.699, -5.344], [-3.165, 3.62, -4.787], [-1.561, 0.903, -4.818], [0.002, 3.644, -4.818], [-3.145, 3.632, -2.846], [-1.573, 0.908, -2.846], [0.0, 3.632, -2.846], [-1.573, 2.724, -2.178], [0.0, 0.0, -2.178], [1.573, 2.724, -2.178], [-1.573, 2.724, -0.286], [0.0, 0.0, -0.286], [1.573, 2.724, -0.286], [-3.145, 3.632, 0.286], [-1.573, 0.908, 0.286], [0.0, 3.632, 0.286], [-3.145, 3.632, 2.252], [-1.573, 0.908, 2.252], [0.0, 3.632, 2.252], [-1.573, 2.724, 2.919], [0.0, 0.0, 2.919], [1.573, 2.724, 2.919], [-1.572, 2.726, 4.81], [0.0, 0.002, 4.81], [1.573, 2.726, 4.81], [-3.145, 3.634, 5.388], [-1.572, 0.91, 5.388], [0.0, 3.634, 5.388], [1.574, 0.912, 7.347], [0.001, 3.636, 7.347], [3.146, 3.636, 7.347], [0.001, 0.004, 8.011], [1.574, 2.728, 8.01], [-1.572, 2.728, 8.011], [0.001, 0.005, 9.896], [1.574, 2.729, 9.896], [-1.571, 2.729, 9.896], [1.574, 0.915, 10.546], [0.002, 3.639, 10.546], [-1.572, 0.914, 10.546], [-1.569, 4.532, 12.479], [0.001, 1.808, 12.48], [1.575, 4.536, 12.479], [-3.143, 3.628, 14.348], [0.002, 3.628, 14.347], [-1.571, 0.904, 14.347], [1.575, 2.721, 14.336], [-1.571, 2.72, 14.334], [0.002, 5.444, 14.335], [-3.144, 1.813, 16.33], [3.148, 1.812, 16.33], [0.003, 1.813, 16.332], [0.002, 3.614, 18.306], [-3.143, 3.613, 18.313], [-1.57, 0.887, 18.306], [1.576, 2.737, 18.311], [-1.57, 2.737, 18.309], [-4.717, 2.736, 18.308], [-3.141, 1.81, 20.282], [3.146, 1.811, 20.289], [0.002, 1.817, 20.28]]}}], "notes_on_the_results": {"notes": ["the search could add or remove atoms at the chemical potentials given, as if from a reservoir, and the interface energy includes what that gained; had the two crystals been their only source, with pure elements left over or the alloy's proportions shifted, the same cells would give 1.36 J/m², or less if those elements reacted in turn"]}, "run_times": ["structure search with the learned potential PET-MAD, 2 runs (81 to 185 atoms): 424 to 963 s each on 16 vCPUs (AMD EPYC).", "r²SCAN relaxation in our DFT code (81 atoms): 128 s on 16 vCPUs (AMD EPYC).", "r²SCAN single point in our DFT code (81 atoms): 123 s on 16 vCPUs (AMD EPYC)."]}